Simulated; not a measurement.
{"formula": "Na3GdMn3O3(AsO4)3", "space_group": "P6_3/m", "property": "electric field gradients and quadrupole couplings", "method": {"name": "r²SCAN+U (U = 1.7 eV on Mn)", "program": "dft", "known_error": "In our tests on 74 crystals, none a known magnet or with a U, 83 quadrupole couplings lay typically 10% from the measured ones, but small ones can be far off, and in four salts with nearly degenerate d orbitals Fe's Mössbauer splittings were mostly 1.6 to 3 times too large."}, "notes": ["The gradients are for atoms at rest. Vzz is the tensor's principal value of largest size. A coupling is the size of eQVzz/h, for the isotope's tabulated quadrupole moment Q (Stone, IAEA, INDC(NDS)-0833, 2021). A site's number counts its element's sites in the structure's order.", "Spin–orbit coupling is left out, which can move the gradients at and beside Gd. In our tests it moved some heavy elements' by next to nothing, and Bi's in Bi₂Se₃ by over half.", "The gradient at Gd is less sure than the known error says: in our tests on three metals, Gd's was 0.4 to 1.6 times the measured one.", "The gradients are those of the magnetic state, whose order, uneven filling of the orbitals or slight distortion can give a site a gradient or an asymmetry that the structure's symmetry forbids. Where it makes a site's atoms differ, the largest is given. An NQR line leaves out the hyperfine field of that order, which would split it.", "The remaining notes are on the crystal's structure and ground state.", "In our tests on oxides, the gap in r²SCAN with a U missed measured ones by 0.5 eV on average, and was about as often too wide as too narrow.", "r²SCAN+U can choose the wrong magnetic order, or give one to a crystal that really has none."], "caution": "Some of these results are doubtful; see the notes after them.", "structure": {"cell": {"a": 11.101, "c": 5.994}, "sites": [["Na", "6h", 0.1031, 0.2635, 0.25], ["Gd", "2c", "1/3", "2/3", 0.25], ["Mn", "6g", 0.5, 0, 0], ["As", "6h", 0.3999, 0.2134, 0.25], ["O", "6h", 0.0876, 0.614, 0.25], ["O", "6h", 0.23, 0.1536, 0.25], ["O", "6h", 0.416, 0.0698, 0.25], ["O", "12i", 0.1764, 0.4847, 0.5196]], "relaxed_in": "r²SCAN+U (U = 1.7 eV on Mn)", "starting_structure": "a measured one from the Crystallography Open Database"}, "values": {"sites": {"Na": {"Vzz_1e21_V_per_m2": -1.57, "asymmetry": 0.79, "isotope": "23Na", "quadrupole_coupling_size_MHz": 3.94, "highest_NQR_line_MHz": 2.16}, "Gd": {"Vzz_1e21_V_per_m2": 9.65, "asymmetry": 0.0, "isotope": "155Gd", "quadrupole_coupling_size_MHz": 296, "highest_NQR_line_MHz": 148}, "Mn": {"Vzz_1e21_V_per_m2": 2.32, "asymmetry": 0.92, "isotope": "55Mn", "quadrupole_coupling_size_MHz": 18.5, "highest_NQR_line_MHz": 4.95}, "As": {"Vzz_1e21_V_per_m2": -7.33, "asymmetry": 0.03, "Vzz_axis": "at right angles to c (towards a neighbouring O)", "isotope": "75As", "quadrupole_coupling_size_MHz": 55.2, "highest_NQR_line_MHz": 27.6}, "O1": {"Vzz_1e21_V_per_m2": -5.43, "asymmetry": 0.64, "isotope": "17O", "quadrupole_coupling_size_MHz": 3.36, "highest_NQR_line_MHz": 0.944}, "O2": {"Vzz_1e21_V_per_m2": 13.4, "asymmetry": 0.19, "isotope": "17O", "quadrupole_coupling_size_MHz": 8.29, "highest_NQR_line_MHz": 2.47}, "O3": {"Vzz_1e21_V_per_m2": 11.5, "asymmetry": 0.36, "isotope": "17O", "quadrupole_coupling_size_MHz": 7.13, "highest_NQR_line_MHz": 2.09}, "O4": {"Vzz_1e21_V_per_m2": 11.8, "asymmetry": 0.38, "isotope": "17O", "quadrupole_coupling_size_MHz": 7.28, "highest_NQR_line_MHz": 2.13}}}, "ground_state": {"method": "r²SCAN+U", "program": "dft", "energy_above_hull_meV_per_atom": 0, "magnetic_order": "ferromagnetic"}, "notes_on_the_results": {"notes": ["Among the atoms of As, Vzz lies along 3 different directions.", "By Löwdin's projections, As's p orbital along the axis of Vzz holds 0.67 electrons, and the two across it 0.68 each on average. These counts move charge from anions to cations, so they compare only between sites with like neighbours, and to about 0.03 electron. In our tests an imbalance of under 0.2 electron followed the gradient poorly.", "Where the asymmetry is near 1, Vzz's sign and axis say little.", "The remaining notes are on the crystal's structure and ground state.", "The electrons with a U may settle in several states, and this is the lowest that a search found in this cell."]}, "run_times": {"this_property": ["r²SCAN+U single point with electric field gradients (50 atoms, 112 k-points, spin-polarised): 2.6 min on 16 vCPUs (AMD EPYC).", "r²SCAN+U single point (50 atoms, 112 k-points, spin-polarised): 3.0 min on 16 vCPUs (AMD EPYC).", "Together these used 90 vCPU-minutes."]}}